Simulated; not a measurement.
{"formula": "Pd2AuAl2", "space_group": "P4/mbm", "property": "Bader charges", "method": {"name": "r²SCAN, with Bader's analysis of the density", "program": "our DFT code", "known_error": "In our tests on over 100 crystals, our DFT code's and VASP's mean charges of an element differed by 0.01 e in the median, and by about 0.3 e at most, in perchlorates, where our DFT code's match a calculation with all the electrons."}, "notes": ["A Bader charge is not an oxidation state: in a salt it's usually smaller, and in an alloy it also counts how the atoms share the space.", "Our own script averages the atoms' charges, and gives any maximum of the density on a bond between two like atoms of a non-metal or metalloid to those atoms.", "Electrons between the atoms, as in an electride, count as an atom's unless the density has a maximum there.", "The values leave out spin–orbit coupling."], "structure": {"cell": {"a": 7.287, "c": 2.87}, "sites": [["Pd", "4g", 0.1382, 0.6382, 0], ["Au", "2a", 0, 0, 0], ["Al", "4h", 0.3411, 0.8411, 0.5]], "relaxed_in": "r²SCAN", "starting_structure": "a calculated one from the Alexandria database"}, "values": {"mean_charges_e": {"Pd": -1.66, "Au": -0.45, "Al": 1.89}, "mean_basin_volumes_Å3": {"Pd": 21.3, "Au": 20.4, "Al": 6.6}}, "ground_state": {"method": "r²SCAN", "program": "our DFT code", "energy_above_hull_meV_per_atom": 74, "magnetic_order": "none"}, "run_times": {"this_property": ["Our DFT code, r²SCAN single point with Bader charges (10 atoms, 550 k-points): 38 s on 4 vCPUs (Intel Xeon)."]}}